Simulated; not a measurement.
{"formula": "Sr2ZnRhO6", "space_group": "I4/m", "property": "altermagnetism and spin splitting", "method": {"name": "r²SCAN", "program": "dft", "known_error": "Its classing of a given order agreed with a second analysis for all 137 antiferromagnets in our tests, so it is as sure as the calculated order and structure."}, "notes": ["The remaining notes are on the crystal's structure and ground state.", "r²SCAN can choose the wrong magnetic order, or give one to a crystal that really has none."], "caution": "The crystal's structure or ground state is in some doubt; see the notes after the results.", "values": {"is_altermagnet": false, "largest_spin_moment_within_a_sphere_μB": 1.24}, "structure": {"cell": {"a": 5.522, "c": 8.014}, "sites": [["Sr", "4d", 0, 0.5, 0.25], ["Zn", "2a", 0, 0, 0], ["Rh", "2b", 0, 0, 0.5], ["O", "4e", 0, 0, 0.2591], ["O", "8h", 0.2153, 0.2998, 0]], "relaxed_in": "r²SCAN", "starting_structure": "a calculated one from the Open Quantum Materials Database"}, "ground_state": {"method": "r²SCAN", "program": "dft", "energy_above_hull_meV_per_atom": 0, "magnetic_order": "antiferromagnetic"}, "notes_on_the_results": {"notes": ["In the calculated order, spins are parallel out to 5.52 Å, and opposed in all of the Rh–Rh pairs at 5.59 Å and in none at 7.81 Å. The real crystal's pattern can be another.", "It isn't an altermagnet, since a translation takes one spin's atoms to the other's, which makes the two spins' bands the same at every k-point. None of the orders that were searched is one.", "The remaining notes are on the crystal's structure and ground state.", "The crystal's relaxation began in space group P-1 with 10 atoms in the primitive cell, and ended within 0.03 Å of the higher symmetry of space group I4/m.", "Without a U, the gap in r²SCAN of a compound with moments on an open d shell can be several times too narrow.", "The ground state leaves out spin–orbit coupling, which is strong on Rh, and can change or remove the moments, and with them the order and any gap."]}}